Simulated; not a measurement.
{"formula": "Na2Mn2Se3", "space_group": "C2/c", "property": "electronic permittivity and Born charges", "method": {"name": "HSE06 perturbation theory, with the ions held, on the structure from r²SCAN, in its magnetic order", "program": "dft", "known_error": "In our tests of HSE06 on 15 magnetic insulators, beside four in which it gave no value or didn't finish, the electronic permittivity was typically 6% from the measured one, and no crystal's mean error was much over 10%, except in two compounds of Eu, whose values were 20 and 51% too high."}, "notes": ["The indices and the reflectance, at normal incidence, hold well below the gap and above the vibrations, and the polarisability is by Clausius and Mossotti's relation. A single permittivity is a mean over directions, and the single index and the reflectance follow from the mean electronic permittivity. The principal indices are listed lowest first, and the birefringence is their spread.", "Tensors have x along a and y in the plane of a and b, and a Born tensor is that of the atom at its site's listed position, with a row for each direction of the field. An element's sites are numbered in the structure's order.", "The structure's stability wasn't tested in HSE06.", "The remaining notes are on the crystal's structure and ground state.", "A non-collinear magnetic order, of which none was calculated, may be lower.", "r²SCAN can choose the wrong magnetic order, or give one to a crystal that really has none."], "caution": "Some of these results are doubtful; see the notes after them.", "values": {"electronic_permittivity": 4.62, "refractive_index": 2.15, "principal_refractive_indices": [2.095, 2.169, 2.184], "birefringence": 0.088, "reflectance_below_the_gap": 0.133, "electronic_polarisability_Å3_per_formula_unit": 22.1, "electronic_permittivity_tensor": [[4.43, 0, -0.1], [0, 4.77, 0], [-0.1, 0, 4.67]], "born_charges_e": [{"site": "Na1", "mean": 1.27, "tensor": [[1.52, 0, 0.25], [0, 1.08, 0], [0.15, 0, 1.19]]}, {"site": "Na2", "mean": 1.27, "tensor": [[1.48, 0, 0.13], [0, 1.07, 0], [0.12, 0, 1.28]]}, {"site": "Na3", "mean": 1.15, "tensor": [[1.17, 0.01, 0.1], [0.1, 1.2, -0.05], [0.14, 0.04, 1.07]]}, {"site": "Mn1", "mean": 1.61, "tensor": [[1.25, 0, -0.16], [0.34, 1.93, 0.03], [-0.17, 0.07, 1.65]]}, {"site": "Mn2", "mean": 1.66, "tensor": [[1.47, 0.24, -0.26], [0.36, 1.78, 0.29], [-0.23, 0.09, 1.75]]}, {"site": "Se1", "mean": -1.87, "tensor": [[-1.83, -0.03, -0.41], [-0.13, -2.01, 0.15], [-0.43, 0.25, -1.76]]}, {"site": "Se2", "mean": -1.8, "tensor": [[-1.9, -0.18, 0.15], [-0.38, -1.61, 0.18], [0.15, 0.24, -1.88]]}, {"site": "Se3", "mean": -2.03, "tensor": [[-1.65, 0.1, 0.38], [0.01, -2.36, 0.12], [0.41, 0, -2.07]]}]}, "structure": {"cell": {"a": 15.432, "b": 13.788, "c": 7.181, "beta": 117.39}, "sites": [["Na", "4e", 0, 0.068, 0.25], ["Na", "4e", 0, 0.7819, 0.25], ["Na", "8f", 0.1062, 0.416, 0.6443], ["Mn", "8f", 0.1883, 0.2392, 0.2658], ["Mn", "8f", 0.2124, 0.0782, 0.7935], ["Se", "8f", 0.1099, 0.3842, 0.0486], ["Se", "8f", 0.1322, 0.2193, 0.5466], ["Se", "8f", 0.1499, 0.0757, 0.0703]], "relaxed_in": "r²SCAN", "starting_structure": "a calculated one from the Materials Project"}, "ground_state": {"method": "r²SCAN", "program": "dft", "energy_above_hull_meV_per_atom": 0, "magnetic_order": "antiferromagnetic"}, "notes_on_the_results": {"notes": ["Those differ slightly, which adds to the error of any difference between the runs, and can by itself fail a check.", "The field's k-mesh was a little too coarse. So HSE06's response is corrected by half of the change that PBEsol+U shows from that mesh to a converged one, since HSE06's electronic permittivity changed by about that share in our tests. Uncorrected, the mean electronic permittivity is 4.56.", "The remaining notes are on the crystal's structure and ground state.", "Without a U, the gap in r²SCAN of a compound with moments on an open d shell can be several times too narrow."]}, "run_times": {"this_property": ["HSE06 single point (56 atoms, 4 k-points, spin-polarised): 5.6 min on 16 vCPUs (Intel Xeon).", "HSE06 DFPT permittivity and Born charges with their ground state (56 atoms, 4 k-points, spin-polarised): 7.1 h on 32 vCPUs (Intel Xeon).", "PBEsol+U single point, 2 runs (56 atoms, spin-polarised): 30 s (8 k-points) and 67 s (45 k-points) on 16 vCPUs (Intel Xeon).", "PBEsol+U single point with band energies, 2 runs (56 atoms, 45 k-points, spin-polarised): 2.1 min (bands at 26 k-points) and 6.6 min (bands at 69 k-points) on 16 vCPUs (Intel Xeon).", "PBEsol+U DFPT permittivity and Born charges with their ground state (56 atoms, 4 k-points, spin-polarised): 23 min on 16 vCPUs (Intel Xeon).", "PBEsol+U DFPT permittivity and Born charges with their ground state (56 atoms, 12 k-points, further k-points of its own for the field's response, spin-polarised): 8.4 min on 16 vCPUs (Intel Xeon).", "Together these used 240 vCPU-hours."]}}